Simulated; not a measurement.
{"formula": "Ti2FePtSb2", "space_group": "I-42d", "property": "point defect", "of": {"defect": "Fe vacancy"}, "method": {"name": "HSE06 supercell at one k-point, with the atoms held where r²SCAN left them after a search in PBEsol, and corrected for its size", "program": "VASP 6.6.1, with our DFT code for the band gap and the permittivities, and pydefect 0.10.1 for the correction"}, "notes": ["Charges from +2 to −2 were calculated, in a supercell of 60 atoms whose images lie 11.3 Å apart. There, at one mean-value k-point, away from Γ, VASP relaxed eleven defect structures with PBEsol, and then, with r²SCAN, the best at each charge that the defect held. A relaxation stops, often at its first step in the second functional, once it is predicted to gain under 4 meV more in the first or 8 meV in the second, and that gain is counted. One that runs out of steps may have up to 50 meV left. The size correction (after Kumagai and Oba) uses a static permittivity of 32 to 34 by axis.", "Each charge's spin was chosen at a k-point that splits degenerate levels, and in PBEsol unless another came close there, so a higher one may be the true one.", "HSE06 may make the gap of a non-magnetic compound of Fe far too wide, as it does pyrite's by over 1 eV, so levels may lie nearer one edge or both than is given."], "caution": "Some of these results are doubtful; see the notes after them.", "values": {"host_band_gap_eV": 1.59, "stable_charges": null, "transition_levels": null}, "structure": {"cell": {"a": 6.056, "c": 11.966}, "sites": [["Ti", "8d", 0.2374, 0.25, 0.125], ["Fe", "4a", 0, 0, 0], ["Pt", "4b", 0, 0, 0.5], ["Sb", "8d", 0.769, 0.25, 0.125]], "relaxed_in": "r²SCAN", "starting_structure": "a calculated one from the Open Quantum Materials Database"}, "ground_state": {"method": "r²SCAN", "program": "our DFT code", "energy_above_hull_meV_per_atom": 0, "magnetic_order": "none"}, "notes_on_the_results": {"notes": ["VASP then ran HSE06 on four of the defect's structures and on the perfect cell, with the atoms held. Those are the states that were stable in r²SCAN or might become so, and the hybrid hasn't tested any other charge. The valence-band top is the perfect cell's highest level, moved by r²SCAN's step from its k-point to the true top, and the gap of 1.6 eV is HSE06's by our DFT code. These values leave out spin–orbit coupling, which narrows the ground state's gap by 0.05 eV.", "The defect seems to be neutral at every Fermi level, with no level found in the gap. No positive state was found to be stable in the gap. No negative state was found to be stable in the gap (though the crossing (0/−1) lies only 0.01 eV inside the conduction band).", "Counting from the valence-band top, the study from r²SCAN's energies, in the same gap, has (+2/0) unsettled at 1.06 eV. Not all of that study's levels are settled.", "At a charge of 0, with two unpaired electrons, its 4 nearest Sb (at first 2.55 Å away) move about 0.05 Å inwards, and its 4 nearest Ti (at first 2.57 Å away) move about 0.05 Å inwards.", "At a charge of 0 a carrier has a wide orbital, which in so small a cell gains up to 0.12 eV too much by exchange with itself, so it may be bound that much less.", "At a charge of 0 the host's own atoms have taken moments in the hybrid, which the runs without spin lack. That can make it far too stable, so these levels and energies can't be trusted. This method has missed carriers that trap themselves on low-spin Co in its oxides, so it may miss one on Fe and Pt here, and a level near a band edge may in truth be deeper.", "The study in r²SCAN has these doubts, which the hybrid hasn't tested. Two or more of the vacancy's holes can bond the anions around it in many ways, and the search began from few of those. In our tests on cations' vacancies a wider one lowered some states by over 1 eV, and changed the stable charges of 25 of 38, mostly by adding a positive one low in the gap. So at the charges that hold that many holes the energy may be too high, and a stable charge or a level may be missing or wrong.", "The remaining notes are on the crystal's structure and ground state.", "Without spin–orbit coupling, a narrow gap in r²SCAN of a compound of Sb, Te, Hg or Tl can be too wide as well as too narrow."], "on_the_method": {"known_error": "This sort of defect wasn't checked systematically, but donors' levels deeper than 0.1 eV were 0.3 eV from measured ones on average, and anion vacancies' 0.5 eV."}}, "run_times": {"this_property": ["Our DFT code, r²SCAN single point (12 atoms, 75 k-points): 9 s on 4 vCPUs (AMD EPYC).", "Our DFT code, HSE06 single point with band energies (12 atoms, 75 k-points, bands at 4 k-points): 1.8 min on 16 vCPUs (AMD EPYC).", "Our DFT code, r²SCAN single point with band energies (12 atoms, 5×5×5 k-mesh, bands at 4 k-points): 9 s on 4 vCPUs (AMD EPYC).", "Our DFT code, r²SCAN DFPT Γ-point phonons, permittivity and Born charges with their ground state (12 atoms, 5×5×5 k-mesh, further k-points of its own for the field's response): 55 s on 16 vCPUs (AMD EPYC).", "pydefect, finite-size charge corrections, 15 runs: 2 to 3 s each on 4 vCPUs (AMD EPYC), summing to 33 s.", "Its runs, timed or not, include those on the perfect crystal, and the semilocal search for the defect's structures."]}}